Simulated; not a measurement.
{"formula": "Sc4RhIn12", "space_group": "Im-3m", "property": "optical response and colour of a metal", "method": {"name": "r²SCAN", "program": "dft", "known_error": "In our tests on 21 metals, its reflectance near 633 nm missed the measured one by 4 percentage points in the median, but by 19 to 28 in copper, TiN and AuAl₂, and in an earlier test by 38 in VN."}, "notes": ["The spectrum is that of independent particles, without local fields or spin–orbit coupling. The free electrons' damping isn't calculated, but taken as 0.1 eV. The transitions between bands are smeared by 0.1 eV, and their lifetimes, which would smooth peaks and dips, are left out.", "A reflectance is a flat surface's at normal incidence, and the colour is that of its mirror reflection in daylight. They and ε are means over polarisations. The film is free-standing and has that mean ε, and the sunlight is AM1.5G. The sphere is far smaller than the wavelength, and a value for a range is a mean over photon energy. The dip is the lowest clear local minimum from 390 to 750 nm, and its place is only rough.", "The lowest plasmon is taken as the first energy at which ε₁ rises through zero with an ε₂ under 2, or under 5 if that zero is sharp. The strongest peak of energy loss can lie far higher. Over 8 eV ε₁ often grazes zero, so the plasmon can be many eV wide, and another zero could have counted. Its energy hasn't been tested against measurement."], "values": {"unscreened_plasma_energy_of_free_electrons_eV": 3.4, "lowest_plasmon_eV": 12.21, "interband_onset_eV": null, "reflectance_percent": {"450 nm": 60, "550 nm": 56, "633 nm": 57, "650 nm": 58}, "permittivity_at_633_nm": {"ε1": -2.3, "ε2": 23}, "dip_in_reflectance": {"wavelength_nm": 400, "reflectance_percent": 55}, "interband_ε2": {"0.5 eV": 85, "0.75 eV": 77, "1 eV": 54, "1.25 eV": 32, "1.5 eV": 26, "2 eV": 22, "3 eV": 16, "5 eV": 7.2}, "plasmonic_quality_−ε1/ε2_at_633_nm": 0.1, "colour_CIELAB": {"L*": 80, "a*": 0, "b*": -3, "C*": 3}, "sunlight_absorbed_by_an_opaque_piece_percent": 37, "daylight_through_a_10_nm_film_percent": 19, "absorption_of_a_small_sphere_in_water_um2_per_um3": {"400 to 700 nm": 13, "700 to 1350 nm": 4.6}, "mean_interband_ε2_from_800_to_2500_nm": 52}, "structure": {"cell": {"a": 9.154}, "sites": [["Sc", "8c", 0.25, 0.25, 0.25], ["Rh", "2a", 0, 0, 0], ["In", "12d", 0.25, 0, 0.5], ["In", "12e", 0.2813, 0, 0]], "relaxed_in": "r²SCAN", "starting_structure": "a guess, made by putting other elements into a known structure and scaling its cell"}, "ground_state": {"method": "r²SCAN", "program": "dft", "energy_above_hull_meV_per_atom": 76, "magnetic_order": "none"}, "notes_on_the_results": {"notes": ["The mean ε₁ first rises through zero at 0.67 eV, but with an ε₂ of 74 that is too damped to count as a plasmon. The lowest zero that is sharp, or has little loss, is the plasmon at 12.21 eV.", "The mean ε₂ of the transitions between bands is already over 1 at 0.3 eV, the lowest energy that is looked at, so no onset is given. A clear window, in which it stays under 1 just above the plasmon, is looked for only where the plasmon lies under 5 eV.", "The absorption of a small sphere of it in water has no strong, clear peak between 0.5 and 5 eV, but rises to 55 μm² per μm³ by 5 eV. The sphere's plasmon needs ε₁ near −3.5 and a small ε₂."]}, "run_times": {"this_property": ["r²SCAN single point with independent-particle optics (17 atoms, 6×6×6 k-mesh, 242 bands, k·p interpolation between the k-points): 74 s on 4 vCPUs (AMD EPYC)."]}}